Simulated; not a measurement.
{"formula": "Hg2SnSe4", "space_group": "I-4", "property": "relaxed structure and formation energy", "method": {"name": "r²SCAN+rVV10", "program": "dft", "known_error": "On compounds with a large volume per atom in our tests, it missed measured formation enthalpies by 0.06 eV per atom and volumes by 1.7% on average. Its competing phases and elements may have used one too. Put on one zero, their energies agreed within 0.13 meV per atom in nine of ten, but about one magnetic run in fifty ended in another state."}, "notes": ["A learned potential took the relaxation's first steps, and DFT finished it. No distortion of lower symmetry was looked for, except any that an order of spins or orbitals brings, so the crystal may be unstable against one.", "The values with spin–orbit coupling rest on a further run, with no atom moved. All the others leave it out.", "The hull is built from a list of measured and predicted phases of these elements, in the same method. Most of those were relaxed by a learned potential and then loosely by DFT, which in a few left the potential's cell as it was.", "A label such as Hg1 counts that element's sites, in the structure's order.", "Our list of phases has no other structure of this formula, so none was compared.", "Without spin–orbit coupling, a narrow gap in r²SCAN+rVV10 of a compound of Sb, Te, Hg or Tl can be too wide as well as too narrow.", "With spin–orbit coupling a gap in r²SCAN+rVV10 is usually too narrow, so it needn't be nearer the real one than the gap without."], "caution": "Some of these results are doubtful; see the notes after them.", "values": {"formation_energy_eV_per_atom": -0.322, "energy_above_hull_meV_per_atom": 12, "cohesive_energy_eV_per_atom": 2.57, "band_gap_eV": 0.56, "gap_is_direct": true, "least_direct_gap_eV": 0.56, "density_g_per_cm3": 7.05, "volume_Å3_per_atom": 28.12, "magnetic_order": "none", "formation_energy_with_spin_orbit_eV_per_atom": -0.329, "band_gap_with_spin_orbit_eV": 0.45, "least_direct_gap_with_spin_orbit_eV": 0.45, "dimensions_of_bonding": 3, "is_polar": false, "nearest_neighbours_Å": {"Sn–Se": 2.55, "Hg–Se": 2.68}, "neighbours": {"Hg1": "4 Se at 2.68 Å [HgSe₄ tetrahedron]", "Hg2": "4 Se at 2.68 Å [HgSe₄ tetrahedron, angles 104 to 121°]", "Sn": "4 Se at 2.55 Å [SnSe₄ tetrahedron, angles 103 to 113°]", "Se": "1 Sn at 2.55 Å and 2 Hg at 2.68 Å"}, "lowest_mixture_of_other_formulas": [{"formula": "HgSe", "space_group": "P3_221", "share_of_atoms": 0.571, "formation_energy_eV_per_atom": -0.254, "structure_is_from": "the Materials Project"}, {"formula": "SnSe2", "space_group": "P-3m1", "share_of_atoms": 0.429, "formation_energy_eV_per_atom": -0.443, "structure_is_from": "the Materials Project"}], "energy_above_that_mixture_meV_per_atom": 12}, "measured": ["Measured at an unlisted temperature: a = 5.777 Å and c = 11.557 Å (Gulay and Parasyuk, Journal of Alloys and Compounds 337, 94, 2002; COD 1531463). The relaxed volume is 2.1% larger. In the measured cell, the relaxed fractional coordinates put every atom within 0.07 Å of its measured place.", "Measured: density 7.13 g/cm³ (thiogallate (defect chalcopyrite), calculated from lattice parameters, X-ray).", "Measured: density 7.03 g/cm³ (thiogallate (defect chalcopyrite)).", "Measured: volume 27.55 Å³/atom (diffraction)."], "structure": {"cell": {"a": 5.821, "c": 11.62}, "sites": [["Hg", "2a", 0, 0, 0], ["Hg", "2c", 0, 0.5, 0.25], ["Sn", "2b", 0, 0, 0.5], ["Se", "8g", 0.2069, 0.2734, 0.637]], "relaxed_in": "r²SCAN+rVV10", "before_relaxation": {"source": "a measured one from the Crystallography Open Database", "space_group": "I-4", "cell": {"a": 5.777, "c": 11.557}, "sites": [["Hg", "2a", 0, 0, 0], ["Hg", "2c", 0, 0.5, 0.25], ["Sn", "2b", 0, 0, 0.5], ["Se", "8g", 0.2019, 0.2656, 0.6396]]}}, "notes_on_the_results": {"notes": ["With a gap as narrow as this crystal's, r²SCAN+rVV10 can put the wrong valley lowest, as it does in Ge.", "Through its 4 Se, each Hg shares corners with 4 Hg (Hg–Se–Hg 100°) and 4 Sn. Through its 4 Se, Sn shares corners with 8 Hg.", "The formation energy is relative to solid Hg, grey Sn and trigonal Se.", "The HgSe in the mixture lies 24 meV per atom below its usual form, which is in space group F-43m (COD 9000047).", "The relaxed crystal is itself among the listed phases, one from the Materials Project, and the Materials Project or the COD lists a sample in its space group.", "No moments survive from a start with parallel spins.", "The band gap is direct, at Γ."]}, "run_times": {"relaxation_and_ground_state": ["r²SCAN+rVV10 single point, 4 runs (7 atoms): from 12 s (75 k-points) to 23 s (256 k-points) on 4 vCPUs (AMD EPYC), summing to 76 s.", "r²SCAN+rVV10 relaxation (7 atoms, 5×5×5 k-mesh, 6 steps): 16 s on 16 vCPUs (AMD EPYC).", "r²SCAN+rVV10 single point with band energies (7 atoms, 128 k-points, bands at 97 k-points): 11 s on 16 vCPUs (AMD EPYC).", "r²SCAN+rVV10 single point with band energies (7 atoms, 128 k-points, bands at 3 k-points): 14 s on 4 vCPUs (AMD EPYC).", "r²SCAN+rVV10+SOC single point with band energies, 2 runs (7 atoms, 75 k-points): 11 s (bands at 9 k-points) and 14 s (with a search for the band edges over many further k-points) on 16 vCPUs (AMD EPYC).", "Together these used 20 vCPU-minutes."]}}